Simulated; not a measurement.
{"film": "amorphous Ga₂O₃", "defect": "one added H", "method": "Plane-wave PAW DFT in VASP 6.6.1, with the potentials In_d, Ga_d_GW, Zn, O and H, at 450 eV, in a periodic amorphous cell of about 72 metal atoms, made self-consistent at the one k-point (¼, ¼, ¼). Each run begins with a rough one in PBEsol, which in a charged cell gives a BRMIX warning, as it starts from neutral atoms. Every run is a single point at a structure that r²SCAN relaxed in our DFT code, in a cell that a learned potential had quenched. A defect's structure is a minimum from a search about one site. It needn't be the lowest there, nor its charge the stable one. The cell has one defect for about 100 O, and a uniform background cancels any charge. Its O are matched to the perfect film's by the least movement, which also names any vacant site, and a distance from the defect is from the nearest of that site and its H. r²SCAN and LAK are meta-GGAs, and HSE06 is a screened hybrid. A quadrupole coupling, as NMR sees it, is C_Q = eQV_zz/h, where V_zz is the largest principal value in size of the electric field gradient at the nucleus, with the atoms at rest and no spin. η is that tensor's asymmetry, from 0 to 1, and near 1 the sign of C_Q means little. Q is 2.85783 for ²H, −25.58 for ¹⁷O, 772 for ¹¹⁵In, 107 for ⁷¹Ga and 122 for ⁶⁷Zn, in mb (Pyykkö, Mol. Phys. 116, 1328, 2018), the last good to 8%. The cores are frozen, so their polarisation is left out. The atoms described are any H, any hydroxyl's O, the nearest metal to any H on metal and, where electrons are trapped, the nearby metal or pair of metals whose spheres gain most s electrons in r²SCAN. Beside an H, those must also match the metals that hold the electrons in our DFT code. If that leaves no O or no metal, the most changed one is added, which is that within 4 Å whose 1s level the defect moves most, up or down. In, Ga and Zn count as bonded to O within 2.65, 2.35 and 2.5 Å, and to H within 2.45, 2.2 and 2.25, and H to O within 1.3.", "film's_making": "The film is modelled by 8 cubic, periodic and stoichiometric cells of 180 atoms, with no surface and no hydrogen of their own. A learned potential cooled each from a melt, at 10 K/ps from 1,900 to 700 K, at no pressure. r²SCAN relaxed the cells to zero pressure, though a cube keeps a shear stress of about 1 GPa, and aged them: it put a vacancy (neutral, and +2) or a proton at each O, or a hydride beside each metal atom, relaxed, undid that and relaxed again, and kept any form that was over 0.04 eV lower with no O–O or metal–metal bond. A wider search can still find lower ones. A sputtered or ALD film isn't made so, and its structure may differ.", "known_errors": "Against PySCF's r²SCAN with all electrons in 11 small molecules, the gradients at In, Ga and Zn were on average 10 to 12% too small with the usual potentials, and 2 to 4% with semicore ones, which free the next s and p shells. With either they were about 4% too small at O, and 3% too large at H. In four cells of amorphous InGaZnO₄, semicore potentials raised In's by 10%, Ga's by 9% and Zn's by 4%. No value here is corrected for that. In five defects' cells with the usual potentials, a cutoff of 600 eV or four k-points moved an element's in r²SCAN by under 1% on average. No larger cell was tried, and no second code has repeated a film.", "lab_check": "Against seven measured couplings of Zn, Ga and O in crystalline oxides and hydroxides, r²SCAN's median miss was 20%, which misses our bar of 15%, LAK's 20% and HSE06's 18%. r²SCAN's were 20 to 26% too small at three Ga, 43% at the one Zn, and up to 17% too large at three O. With semicore potentials, which we tried afterwards, its median miss was 18%. We found none at In or H, or in a film.", "series": "Quadrupole couplings: added H atoms in amorphous Ga₂O₃", "cell": {"name": "cell 5, site 116", "atoms_with_no_defect": "Ga72 O108", "side_Å": 12.87, "film's_density_g/cm³": 5.26}, "charge": "−1", "hydrogen_is": "H on metal", "atoms_within_4_Å_of_the_defect_or_described_below,_by_their_numbers_in_this_cell,_xyz_in_Å": "H 180: 0.00 0.00 0.00; Ga 30: -0.83 1.27 0.26; Ga 64: 2.15 -0.11 0.01; O 121: 1.22 -1.96 0.43; O 117: 1.62 0.75 1.57; O 116: -1.23 -1.39 -1.50; O 90: 1.72 -0.36 -1.87; O 156: 0.13 2.44 -0.90; O 140: -2.31 1.12 -0.87; O 102: -1.66 -1.44 1.61; Ga 0: 0.48 -1.86 -1.96; Ga 8: 0.08 -2.10 1.88; O 139: -1.72 1.42 1.87; Ga 15: 0.77 1.51 -2.37; Ga 57: -2.34 -1.87 -0.09; Ga 35: -1.99 0.27 -2.51; O 178: -0.44 0.69 -3.37; O 144: 3.11 1.51 -0.41; O 98: 0.55 -1.21 3.42; Ga 47: -2.48 -0.10 2.72; O 123: 3.73 -1.08 0.37; Ga 68: 2.14 0.01 3.26; Ga 50: 3.08 2.12 1.40", "about_this_form": ["This form came from a search for H on metal, which usually isn't the lowest at this charge: in r²SCAN a hydroxyl beside a metal–metal bond is often lower."], "nuclei": [{"nucleus": "²H of atom 180", "is": "an H on metal", "neighbours_(and_how_many_O_each_metal_has)": "Ga at 1.54 Å (3 O), Ga at 2.15 Å (5 O); nearest O at 2.35 and 2.38 Å", "C_Q_MHz": {"r²SCAN": 0.085, "LAK": 0.088, "HSE06": 0.085}, "η": {"r²SCAN": 0.11, "LAK": 0.11, "HSE06": 0.12}}, {"nucleus": "¹⁷O of atom 156", "is": "the most changed O within 4 Å", "neighbours_(and_how_many_O_each_metal_has)": "Ga at 1.85 Å (4 O), Ga at 1.91 Å (3 O), Ga at 1.92 Å (4 O)", "from_the_defect_Å": 2.61, "in_the_perfect_film": "Ga at 1.82 Å (4 O), Ga at 1.91 Å (4 O), Ga at 2.00 Å (5 O)", "moved_from_there_Å": 0.23, "in_the_perfect_film_in_r²SCAN": {"C_Q_MHz": 5.98, "η": 0.6}, "C_Q_MHz": {"r²SCAN": 5.84, "LAK": 5.53, "HSE06": 6.0}, "η": {"r²SCAN": 0.65, "LAK": 0.65, "HSE06": 0.66}}, {"nucleus": "⁷¹Ga of atom 30", "is": "the nearest metal to an H on metal", "neighbours": "O at 1.85, 1.87 and 1.91 Å; H at 1.54 Å; nearest metal Ga at 3.02 Å", "from_the_defect_Å": 1.54, "in_the_perfect_film": "O at 1.89, 1.91, 1.94, 2.00 and 2.02 Å; nearest metal Ga at 2.80 Å", "moved_from_there_Å": 0.59, "in_the_perfect_film_in_r²SCAN": {"C_Q_MHz": 16.1, "η": 0.25}, "C_Q_MHz": {"r²SCAN": 23.4, "LAK": 23.4, "HSE06": 23.8}, "η": {"r²SCAN": 0.82, "LAK": 0.83, "HSE06": 0.82}}], "other_atoms_within_4_Å": {"columns": "the atom (and its neighbours), its distance from the defect in Å, C_Q in MHz in the perfect film in r²SCAN, the same here in r²SCAN, LAK and HSE06, and η here in r²SCAN", "rows": ["Ga 64 (5 O and 1 H, was 5 O) 2.15 -19.6 -12.2 -12.5 -12.7 0.60", "O 121 (Ga3, was Ga4) 2.35 4.24 3.60 3.38 3.74 0.75", "O 117 (Ga3, was Ga2) 2.38 -4.82 3.52 3.29 3.60 0.52", "O 116 (Ga3) 2.38 6.05 6.33 6.08 6.41 0.61", "O 90 (Ga4) 2.57 2.68 2.35 2.25 2.43 0.36", "O 140 (Ga3) 2.71 5.76 4.96 4.68 5.10 0.20", "O 102 (Ga3) 2.72 6.17 6.39 6.06 6.54 0.25", "Ga 0 (4 O, was 5 O) 2.74 -21.5 -18.5 -18.6 -19.1 0.71", "Ga 8 (4 O) 2.82 -13.6 -10.9 -10.9 -11.4 0.20", "O 139 (Ga3) 2.91 6.19 6.08 5.65 6.34 0.29", "Ga 15 (4 O) 2.92 39.5 38.4 38.7 40.0 0.57", "Ga 57 (4 O) 2.99 7.7 6.4 6.2 6.5 0.86", "Ga 35 (5 O) 3.22 -8.4 -13.2 -13.2 -13.8 0.62", "O 178 (Ga2) 3.47 5.75 -5.47 -5.18 -5.62 0.98", "O 144 (Ga3) 3.48 6.03 5.39 5.04 5.59 0.57", "O 98 (Ga3) 3.66 6.45 5.96 5.64 6.15 0.13", "Ga 47 (4 O) 3.68 -13.4 -17.8 -18.0 -18.5 0.65", "O 123 (Ga3) 3.90 3.42 3.27 3.06 3.38 0.56", "Ga 68 (6 O, was 5 O) 3.90 16.0 -10.5 -10.7 -10.9 0.63", "Ga 50 (5 O, was 4 O) 3.99 -21.2 -12.2 -12.2 -12.5 0.71"]}, "run_times": ["r²SCAN ground state, with core levels and field gradients, in VASP, 2 runs (180 to 181 atoms): 526 to 764 s each on 16 vCPUs (AMD EPYC, Intel Xeon).", "LAK ground state, with core levels and field gradients, in VASP (181 atoms): 540 s on 16 vCPUs (Intel Xeon).", "HSE06 ground state, with core levels and field gradients, in VASP (181 atoms): 3,022 s on 16 vCPUs (Intel Xeon)."]}